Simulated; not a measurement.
{"formula": "RuSe2", "space_group": "Pa-3", "property": "point defect", "of": {"defect": "As on Se's site"}, "method": {"name": "r²SCAN supercell at one k-point, searched from several starting structures in PBEsol, corrected for its size, and set against HSE06's band edges", "program": "VASP 6.6.1, with our DFT code for the band edges and the permittivity, and pydefect 0.10.1 for the correction", "known_error": "Twenty-four acceptors' levels were 0.26 eV from measured ones on average, and mostly too deep; formation energies were 0.5 eV off for Schottky and Frenkel pairs, nearly all in halides, and a like calculation of neutral oxygen vacancies was 0.8 eV off."}, "notes": ["Charges from +1 to −1 were calculated, in a supercell of 48 atoms whose images lie 10.3 Å apart. There, at one mean-value k-point, away from Γ, VASP relaxed eight defect structures with PBEsol, and then, with r²SCAN, the best at each charge that the defect held. A relaxation stops, often at its first step in the second functional, once it is predicted to gain under 4 meV more in the first or 8 meV in the second, and that gain is counted. One that runs out of steps may have up to 50 meV left. The size correction (after Kumagai and Oba) uses a static permittivity of 21.", "This method can miss carriers that trap themselves on low-spin Co in its oxides, so it may miss one on Ru here, and a shallow level may in truth be deep.", "Only the nearest neighbours are listed, so longer bonds may be left out."], "values": {"host_band_gap_eV": 1.26, "stable_charges": [0, -1], "transition_levels": [{"charges": "0/-1", "above_valence_band_eV": 0.04, "below_conduction_band_eV": 1.22, "kind": "shallow acceptor"}], "formation_energy_with_fermi_level_at_valence_band_top_eV": {"0": 1.66, "-1": 1.69}, "formation_energy_with_fermi_level_in_mid_gap_eV": 1.06, "growth_for_these_energies": {"favours_the_defect": "most", "chemical_potentials_from_elements_at_0_K_eV": {"As": -0.18, "Se": -0.12}, "in_equilibrium_with": ["solid RuAsSe from our own calculations"]}}, "structure": {"cell": {"a": 5.971}, "sites": [["Ru", "4a", 0, 0, 0], ["Se", "8c", 0.3803, 0.3803, 0.3803]], "relaxed_in": "r²SCAN", "starting_structure": "a measured one from the Crystallography Open Database"}, "ground_state": {"method": "r²SCAN", "program": "our DFT code", "energy_above_hull_meV_per_atom": 0, "magnetic_order": "none"}, "notes_on_the_results": {"notes": ["Aligned by the mean electrostatic potential, HSE06's valence-band top lies 0.56 eV below r²SCAN's, and its conduction-band bottom 0.21 eV above r²SCAN's, whose gap is 0.49 eV with the supercell's settings. Unless it is said below, a deep level stays put while those edges move, so its depth changes by that edge's shift.", "The level (0/−1) is shallow: no deeper state of its hole was found by a search that began in PBEsol, and a hydrogen-like model with a calculated band mass of 1.1 free-electron masses binds it by roughly 0.036 eV.", "At a charge of −1, it has 1 Se at 2.45 Å and 3 Ru at 2.48 Å, where Se had 1 Se at 2.48 Å and 3 Ru at 2.49 Å.", "These further numbers aren't settled. A state at a charge of +1 isn't counted, since a carrier is too loosely held for this method to be trusted on its energy. If it is counted, then by r²SCAN's own states, at +1 and −1, (+1/−1) lies 0.04 eV above the valence-band top. A carrier in a wide orbital is counted from its band edge there, and moves with it from r²SCAN to HSE06. The energy of so spread a hole depends on the cell. At its one k-point, the perfect crystal's highest filled level lies 0.11 eV below the valence-band top.", "The remaining notes are on the crystal's structure and ground state.", "At its size, the gap in r²SCAN is typically 20 to 40% too narrow, by our tests, and can be under half the real one."]}, "run_times": {"this_property": ["Our DFT code, r²SCAN single point (12 atoms, 54 k-points): 4 s on 4 vCPUs (AMD EPYC).", "Our DFT code, HSE06 single point (12 atoms, 5×5×5 k-mesh): 40 s on 16 vCPUs (Intel Xeon).", "Our DFT code, r²SCAN single point with band energies (12 atoms, 5×5×5 k-mesh, bands at 4 k-points): 4 s on 4 vCPUs (AMD EPYC).", "Our DFT code, r²SCAN DFPT Γ-point phonons, permittivity and Born charges with their ground state (12 atoms, 108 k-points, further k-points of its own for the field's response): 57 s on 16 vCPUs (AMD EPYC).", "pydefect, finite-size charge corrections, 8 runs: 1 to 2 s each on 4 vCPUs (AMD EPYC), summing to 9 s.", "Its runs, timed or not, include those on the perfect crystal, and any on an element, but not those behind its hull of competing phases."]}}